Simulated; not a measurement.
{"material": "amorphous SiO₂/largely crystalline HfO₂ with an oxide layer of 75% Ac and 25% Ga", "family": "dipole layers between amorphous silica and largely crystalline hafnia", "design": {"dopant": "Ac", "codopant": "Ga", "share": 25}, "added_cations_1e14_per_cm2": {"Ac": 5.44, "Ga": 1.81}, "method": "Learned potentials made this structure. NEP89 quenched the two films, and PET-MAD relaxed them, and then, with every mass set to 25 u, melted the middle of the stack at 5000 K, held it at 3200 K for 4.5 ps, cooled it to 1400 K in 9 ps and then to 100 K, and relaxed it. r²SCAN at 500 eV (PAW, Γ point, dipole correction) then relaxed it for up to 12 steps, towards 0.12 eV/Å. Atoms tagged 0 stayed where the potentials put them, and those tagged 2 moved as one body. The undoped stacks' and crystalline oxides' values were calculated beforehand in the DFT code, with the same PAW files. A threshold shift is the vacuum step of a blank, which is the same stack with a layer of HfO₂, less this stack's.", "check_against_measurements": "This method missed its check: for six elements, differences between mean shifts were 0.32 V off, where 0.25 was allowed and predicting no change gives 0.44. That supports a large change's direction, and not its size. The other quantities are unchecked. No measured shift was compared for Ac. No measured shift was compared for Ga.", "limits": "There is no silicon channel, gate metal or fixed charge, and the layer was put at the interface by hand. The potentials have no explicit long-range electrostatics. PET-MAD's energies favour large dipoles more than r²SCAN's do, so it probably exaggerates differences between layers. The slab's free faces can set its gap. The melt's height is fixed by an assumed volume for each oxide, which the added thickness mostly repeats.", "note": "This is one small glass. Its step scatters from glass to glass by 0.6 to 1.2 V, depending on the layer, so only the mean of many is a prediction. A state's shares are as the DFT code divides it among the atoms, and another division would give other shares.", "zero_of_the_shifts": "The blank only adds HfO₂ to HfO₂, which should shift nothing, yet its vacuum step lies 0.26 ± 0.05 V from that of the stack with no layer, for an unknown cause. So the zero of these shifts is unsure by about that much, and those from the blank were mostly more negative than the measured ones.", "threshold_shift_of_all_cells_V": {"mean": -0.491, "standard_error": 0.072, "cells": 126, "mean_from_the_stack_with_no_layer": -0.238}, "r2SCAN": {"vacuum_step_hafnia_less_silica_eV": -0.046, "slab_gap_eV": 3.832, "highest_filled_state_shares": {"O": 0.94, "Si": 0.01, "Hf": 0.02, "Ac": 0.02, "Ga": 0.01}, "lowest_empty_state_shares": {"O": 0.7, "Si": 0.28, "Hf": 0.0, "Ac": 0.01, "Ga": 0.01}, "threshold_shift_V": -1.649, "largest_force_left_eV_per_angstrom": 1.207, "dopants": {"Ac": {"effective_coordination_number": 6.17, "oxygen_bond_angstrom": 2.558, "share_of_its_oxygens_on_Si": 0.41, "share_of_its_oxygens_on_Hf": 0.56}, "Ga": {"effective_coordination_number": 3.94, "oxygen_bond_angstrom": 1.847, "share_of_its_oxygens_on_Si": 0.38, "share_of_its_oxygens_on_Hf": 0.5}}, "Si_O_Si_bridges": 42, "oxygens_on_one_Si": 11, "O_O_bonds": 0}, "structure_from_the_learned_potentials": {"cell_angstrom": [10.5, 10.5, 30.0], "elements": "O O O O O Si Si O O O O O O O Si O O Si O O O Si Si Si Si O O Si O O O Si O Si O O O O O O O Si O O O Si O Si O O Si Si O O Si O Si O O Si Si O O O Si O Si O O Si O Si O O O O Hf Hf O Hf Hf O O O O O O O O Hf O O Hf Hf O Hf O Hf Hf O O O Hf O Hf Hf O Hf O Hf O O O O Hf O Hf Hf O Hf O Hf O Hf O O O O O O O O O O O O O O O Hf Hf Hf O O O Ac O Ga Ac O Ac Ac O O Ga O Ac O O O Ac O O O", "tags": "00010000110000011110000101110100111110010010011010111110110100111001111021121221221111122221212221111121122211212212122211121112221211222121211211111111111111111111", "positions_angstrom": [[8.595, 2.858, 5.454], [7.49, 2.323, 7.764], [4.572, 2.184, 8.048], [4.212, 8.345, 10.441], [8.938, 7.068, 8.705], [7.246, 3.088, 6.355], [4.482, 1.883, 6.459], [7.182, 4.684, 6.637], [0.258, 4.488, 11.713], [5.13, 0.051, 9.475], [0.291, 10.341, 8.118], [3.583, 8.041, 6.002], [9.866, 8.601, 6.412], [5.073, 6.066, 6.566], [10.054, 2.414, 6.056], [9.318, 2.624, 12.74], [2.322, 1.164, 13.236], [5.305, 1.597, 9.307], [0.743, 1.813, 11.176], [5.875, 2.416, 5.775], [7.478, 7.368, 6.604], [3.532, 6.531, 6.606], [8.811, 2.454, 8.686], [5.36, 7.66, 11.395], [6.568, 6.095, 7.14], [9.218, 3.353, 9.999], [5.355, 1.146, 12.549], [2.382, 1.312, 14.913], [2.935, 6.519, 8.126], [3.184, 4.888, 10.292], [10.207, 0.818, 5.718], [3.209, 9.513, 6.59], [4.118, 3.517, 12.146], [10.311, 8.738, 11.881], [1.034, 9.733, 12.206], [2.389, 2.888, 15.304], [8.806, 1.063, 9.517], [2.65, 5.409, 5.792], [6.499, 6.269, 8.762], [5.851, 2.569, 10.384], [4.184, 0.282, 6.214], [2.167, 3.931, 6.333], [0.84, 5.768, 9.54], [8.343, 9.506, 8.231], [10.048, 2.59, 7.666], [7.742, 6.705, 9.778], [2.796, 5.58, 13.034], [9.527, 10.202, 9.128], [8.722, 5.846, 10.755], [0.786, 3.398, 5.63], [3.667, 5.046, 11.83], [1.72, 0.646, 11.83], [9.743, 9.321, 10.459], [2.786, 0.19, 10.6], [10.386, 5.842, 10.853], [2.064, 4.099, 7.968], [3.704, 9.68, 9.694], [3.874, 0.765, 15.404], [1.741, 9.798, 5.994], [10.091, 2.999, 11.401], [8.673, 8.107, 7.436], [3.147, 9.31, 8.192], [0.292, 7.202, 11.639], [5.422, 8.273, 12.858], [9.286, 8.086, 14.681], [3.262, 2.797, 5.928], [2.335, 5.307, 9.038], [6.871, 7.692, 10.741], [7.568, 1.292, 14.593], [5.47, 2.635, 12.067], [7.637, 7.759, 14.819], [0.245, 10.005, 6.528], [4.033, 2.72, 24.48], [5.029, 5.147, 18.612], [5.313, 7.886, 18.798], [1.591, 2.72, 24.54], [9.398, 0.895, 20.388], [2.741, 4.469, 24.114], [9.241, 7.969, 22.526], [1.425, 6.175, 18.861], [0.152, 6.218, 23.016], [9.282, 9.724, 24.476], [5.248, 6.195, 20.894], [4.587, 4.94, 15.846], [2.752, 9.738, 20.148], [7.818, 0.635, 19.354], [10.167, 6.753, 14.741], [9.281, 2.724, 24.478], [6.84, 2.721, 24.533], [2.74, 0.969, 24.113], [6.521, 0.972, 22.715], [7.808, 4.448, 19.06], [7.987, 4.471, 24.107], [3.94, 4.476, 20.386], [1.591, 9.718, 24.539], [0.154, 2.721, 23.01], [9.243, 0.977, 22.522], [1.293, 2.794, 19.2], [3.804, 1.037, 20.319], [8.082, 6.263, 20.789], [9.663, 3.262, 16.538], [1.246, 0.522, 15.75], [2.74, 7.968, 24.116], [0.121, 4.541, 18.874], [9.409, 7.858, 20.378], [5.402, 6.222, 23.006], [6.516, 4.472, 22.716], [7.987, 7.97, 24.108], [7.786, 4.472, 14.899], [8.03, 4.226, 16.934], [3.993, 0.972, 22.528], [0.08, 6.184, 20.85], [6.84, 6.222, 24.531], [4.034, 9.724, 24.485], [6.681, 6.319, 19.347], [3.992, 7.975, 22.529], [3.836, 8.023, 20.308], [7.99, 0.972, 24.105], [1.269, 0.97, 22.724], [0.156, 9.719, 23.009], [2.634, 1.472, 18.475], [9.261, 4.638, 20.409], [7.3, 6.317, 17.308], [5.403, 2.721, 23.007], [5.039, 2.778, 20.78], [2.709, 6.242, 20.454], [6.876, 2.691, 16.972], [1.267, 4.472, 22.728], [1.593, 6.219, 24.546], [4.036, 6.222, 24.482], [10.24, 9.676, 20.862], [6.841, 9.722, 24.534], [2.88, 7.699, 18.41], [5.257, 9.701, 20.83], [9.238, 4.477, 22.523], [3.989, 4.475, 22.526], [9.282, 6.22, 24.487], [10.177, 2.757, 20.79], [1.269, 7.965, 22.727], [6.34, 9.822, 19.008], [5.402, 9.722, 23.01], [4.112, 6.375, 17.174], [0.033, 1.091, 18.743], [6.518, 7.972, 22.717], [6.564, 3.587, 12.748], [1.59, 9.75, 17.828], [2.688, 4.232, 18.708], [7.901, 2.925, 13.848], [8.927, 0.907, 16.522], [7.768, 8.28, 19.348], [4.458, 2.709, 17.042], [5.971, 5.899, 14.149], [6.809, 9.705, 16.971], [2.098, 5.994, 16.816], [6.908, 7.932, 16.532], [9.567, 9.172, 15.838], [5.771, 10.178, 14.34], [2.469, 2.684, 20.768], [9.304, 8.754, 13.138], [5.117, 7.606, 15.93], [1.2, 4.963, 14.795], [4.996, 6.054, 11.648], [0.158, 7.763, 18.772], [5.025, 0.785, 18.711]]}, "structure_after_r2SCAN": {"cell_angstrom": [10.5, 10.5, 30.0], "elements": "O O O O O Si Si O O O O O O O Si O O Si O O O Si Si Si Si O O Si O O O Si O Si O O O O O O O Si O O O Si O Si O O Si Si O O Si O Si O O Si Si O O O Si O Si O O Si O Si O O O O Hf Hf O Hf Hf O O O O O O O O Hf O O Hf Hf O Hf O Hf Hf O O O Hf O Hf Hf O Hf O Hf O O O O Hf O Hf Hf O Hf O Hf O Hf O O O O O O O O O O O O O O O Hf Hf Hf O O O Ac O Ga Ac O Ac Ac O O Ga O Ac O O O Ac O O O", "tags": "00010000110000011110000101110100111110010010011010111110110100111001111021121221221111122221212221111121122211212212122211121112221211222121211211111111111111111111", "positions_angstrom": [[8.595, 2.858, 5.454], [7.49, 2.323, 7.764], [4.572, 2.184, 8.048], [4.23, 8.439, 10.446], [8.938, 7.068, 8.705], [7.246, 3.088, 6.355], [4.482, 1.883, 6.459], [7.182, 4.684, 6.637], [0.311, 4.555, 11.671], [5.412, -0.082, 9.151], [0.291, 10.341, 8.118], [3.583, 8.041, 6.002], [9.866, 8.601, 6.412], [5.073, 6.066, 6.566], [10.054, 2.414, 6.056], [9.626, 2.385, 12.489], [2.57, 1.213, 12.975], [5.037, 1.493, 9.397], [1.103, 2.031, 10.857], [5.875, 2.416, 5.775], [7.478, 7.368, 6.604], [3.532, 6.531, 6.606], [8.811, 2.454, 8.686], [5.43, 7.727, 11.311], [6.568, 6.095, 7.14], [9.297, 3.416, 9.924], [5.51, 1.228, 12.574], [2.799, 1.358, 14.658], [2.935, 6.519, 8.126], [3.242, 4.839, 10.234], [10.207, 0.818, 5.718], [3.209, 9.513, 6.59], [4.381, 3.66, 12.172], [10.808, 8.893, 11.642], [1.639, 9.831, 11.305], [3.129, 2.9, 15.022], [8.854, 1.08, 9.533], [2.65, 5.409, 5.792], [6.499, 6.269, 8.762], [5.792, 2.483, 10.324], [4.184, 0.282, 6.214], [2.167, 3.931, 6.333], [0.829, 5.758, 9.472], [8.343, 9.506, 8.231], [10.048, 2.59, 7.666], [7.756, 6.736, 9.772], [2.936, 5.762, 12.822], [9.527, 10.202, 9.128], [8.767, 5.967, 10.817], [0.786, 3.398, 5.63], [3.844, 5.12, 11.725], [2.123, 0.903, 11.474], [9.778, 9.347, 10.451], [3.463, 0.753, 10.285], [10.452, 5.915, 10.834], [2.064, 4.099, 7.968], [3.958, 9.725, 9.544], [4.089, 0.48, 15.25], [1.741, 9.798, 5.994], [10.304, 3.045, 11.224], [8.673, 8.107, 7.436], [3.147, 9.31, 8.192], [0.513, 7.3, 11.46], [5.567, 8.281, 12.776], [9.966, 8.244, 14.49], [3.262, 2.797, 5.928], [2.335, 5.307, 9.038], [6.925, 7.834, 10.624], [7.916, 1.355, 14.452], [5.664, 2.684, 12.002], [8.3, 7.974, 14.361], [0.245, 10.005, 6.528], [5.03, 2.908, 24.098], [6.011, 5.331, 18.263], [6.269, 8.077, 18.491], [2.588, 2.907, 24.159], [10.367, 1.09, 19.99], [3.738, 4.656, 23.733], [10.238, 8.156, 22.144], [2.359, 6.395, 18.558], [1.149, 6.406, 22.634], [10.279, 9.911, 24.094], [6.251, 6.364, 20.533], [5.374, 5.024, 15.506], [3.729, 9.913, 19.808], [8.822, 0.74, 18.919], [10.749, 6.867, 14.517], [10.278, 2.911, 24.097], [7.837, 2.908, 24.152], [3.737, 1.156, 23.732], [7.518, 1.159, 22.333], [8.799, 4.686, 18.677], [8.984, 4.658, 23.726], [4.95, 4.638, 19.993], [2.588, 9.905, 24.157], [1.151, 2.908, 22.628], [10.24, 1.165, 22.141], [2.28, 2.972, 18.848], [4.779, 1.202, 19.957], [9.074, 6.455, 20.426], [10.463, 3.589, 16.164], [1.507, 0.772, 15.429], [3.737, 8.155, 23.734], [1.132, 4.713, 18.525], [10.366, 8.061, 19.998], [6.399, 6.409, 22.624], [7.514, 4.659, 22.335], [8.984, 8.157, 23.726], [8.397, 4.506, 14.508], [8.768, 4.436, 16.55], [4.99, 1.159, 22.147], [1.059, 6.384, 20.468], [7.838, 6.409, 24.15], [5.031, 9.911, 24.104], [7.651, 6.519, 18.994], [4.989, 8.162, 22.147], [4.796, 8.193, 19.947], [8.987, 1.159, 23.724], [2.266, 1.157, 22.343], [1.153, 9.906, 22.628], [3.585, 1.614, 18.128], [10.244, 4.825, 20.022], [8.158, 6.498, 16.912], [6.4, 2.908, 22.625], [6.047, 2.958, 20.436], [3.703, 6.384, 20.109], [7.724, 2.862, 16.757], [2.264, 4.659, 22.347], [2.59, 6.406, 24.165], [5.033, 6.409, 24.101], [11.193, 9.877, 20.485], [7.838, 9.909, 24.152], [3.834, 7.858, 18.085], [6.234, 9.899, 20.479], [10.235, 4.664, 22.142], [4.986, 4.662, 22.144], [10.279, 6.408, 24.106], [11.165, 2.948, 20.428], [2.266, 8.153, 22.345], [7.266, 9.983, 18.65], [6.399, 9.909, 22.629], [4.955, 6.43, 16.846], [0.988, 1.314, 18.375], [7.515, 8.159, 22.335], [6.915, 3.584, 12.49], [2.546, 9.953, 17.41], [3.727, 4.353, 18.296], [8.256, 2.897, 13.585], [9.65, 1.077, 16.229], [8.724, 8.453, 18.971], [5.279, 2.754, 16.59], [6.674, 6.0, 13.77], [7.503, 9.845, 16.615], [2.92, 6.171, 16.537], [7.751, 8.095, 16.161], [10.09, 9.185, 15.778], [6.202, 10.146, 14.221], [3.457, 2.865, 20.41], [10.273, 9.156, 13.115], [5.922, 7.708, 15.626], [1.691, 4.984, 14.776], [5.166, 6.104, 11.423], [1.114, 7.965, 18.416], [5.99, 0.98, 18.365]]}, "run_times": ["melt and quench of 2 cells with the learned potential PET-MAD, 64 runs (164 atoms): 3,773 to 7,438 s each on 4 vCPUs (AMD EPYC).", "r²SCAN relaxation, 128 runs (164 atoms): 340 to 8,489 s each on 16 vCPUs (AMD EPYC, Intel Xeon).", "HSE06 single point, 4 runs (164 atoms): 819 to 1,460 s each on 16 vCPUs (AMD EPYC)."]}